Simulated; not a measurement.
{"material": "amorphous SiO₂/largely crystalline HfO₂ with an oxide layer of 50% Al and 50% Ta, at 10.9×10¹⁴ cations/cm²", "family": "thinner and thicker dipole layers between amorphous silica and largely crystalline hafnia", "design": {"dopant": "Ta", "codopant": "Al", "share": 50, "cations": 12}, "added_cations_1e14_per_cm2": {"Al": 5.44, "Ta": 5.44}, "method": "Learned potentials made this structure. NEP89 quenched the two films, and PET-MAD relaxed them, and then, with every mass set to 25 u, melted the middle of the stack at 5000 K, held it at 3200 K for 4.5 ps, cooled it to 1400 K in 9 ps and then to 100 K, and relaxed it. r²SCAN at 500 eV (PAW, Γ point, dipole correction) then relaxed it for up to 12 steps, towards 0.12 eV/Å. Atoms tagged 0 stayed where the potentials put them, and those tagged 2 moved as one body. The undoped stacks' and crystalline oxides' values were calculated beforehand in the DFT code, with the same PAW files. A threshold shift is the vacuum step of a blank, which is the same stack with a layer of HfO₂, less this stack's. The blank's layer has as many cations as this one. What HSE06 adds to the blank is taken from a blank with eight. No cell was tested for whether bonds still join the silica to the hafnia.", "check_against_measurements": "At this dose the method failed its check. With La, Al and Y, mean shifts from the blank were 0.37 V off, where predicting no shift gives 0.29, though the three came out in the measured order. From the stack with no layer, which wasn't the check's zero, they were 0.20 V off. The measured values were interpolated or scaled from other doses, and the other elements and quantities are unchecked at this one. Measured with Al alone, in other stacks: +40 mV for each 10¹⁴/cm² (Suarez-Segovia et al., IEEE Electron Device Letters), and +0.12 V for 0.56 nm of its oxide (Zheng et al., IEEE Transactions on Electron Devices, 2022). Measured with Ta alone, in other stacks: about +0.1 V from a cap of unknown dose (Sato et al., VLSI Symposium 2008).", "limits": "There is no silicon channel, gate metal or fixed charge, and the layer was put at the interface by hand. The potentials have no explicit long-range electrostatics. PET-MAD's energies favour large dipoles more than r²SCAN's do, so it probably exaggerates differences between layers. The slab's free faces can set its gap. The melt's height is fixed by an assumed volume for each oxide, which the added thickness mostly repeats.", "note": "This is one small glass. Its step scatters from glass to glass by 0.6 to 1.2 V, depending on the layer, so only the mean of many is a prediction. A state's shares are as the DFT code divides it among the atoms, and another division would give other shares.", "zero_of_the_shifts": "The blank only adds HfO₂ to HfO₂, which should shift nothing, yet its vacuum step lies 0.41 ± 0.05 V from that of the stack with no layer, for an unknown cause. So the zero of these shifts is unsure by about that much, and those from the blank were mostly more negative than the measured ones.", "threshold_shift_of_all_cells_V": {"mean": 0.024, "standard_error": 0.073, "cells": 128, "mean_from_the_stack_with_no_layer": 0.434}, "r2SCAN": {"vacuum_step_hafnia_less_silica_eV": -1.421, "slab_gap_eV": 4.046, "highest_filled_state_shares": {"Si": 0.0, "O": 0.95, "Hf": 0.03, "Al": 0.0, "Ta": 0.01}, "lowest_empty_state_shares": {"Si": 0.0, "O": 0.35, "Hf": 0.08, "Al": 0.02, "Ta": 0.55}, "threshold_shift_V": -0.237, "largest_force_left_eV_per_angstrom": 0.083, "dopants": {"Al": {"effective_coordination_number": 4.34, "oxygen_bond_angstrom": 1.824, "share_of_its_oxygens_on_Si": 0.13, "share_of_its_oxygens_on_Hf": 0.43}, "Ta": {"effective_coordination_number": 4.8, "oxygen_bond_angstrom": 1.925, "share_of_its_oxygens_on_Si": 0.15, "share_of_its_oxygens_on_Hf": 0.44}}, "Si_O_Si_bridges": 45, "oxygens_on_one_Si": 6, "O_O_bonds": 0}, "structure_from_the_learned_potentials": {"cell_angstrom": [10.5, 10.5, 30.0], "elements": "Si O Si Si Si O O O O Si O O Si O O O O O Si O O Si O O Si Si O Si O Si O O O O Si O O Si O Si O O O Si Si O Si Si Si O Si O O O Si O O O O O O O O Si O O O O O Si O O Hf O Hf O O O O O O Hf O O O Hf Hf O Hf O O Hf Hf Hf O O Hf O Hf O O Hf Hf Hf O Hf O O O Hf O O Hf Hf Hf O O O O O O Hf O O Hf O O O O O O O O O O Hf O O Hf Hf O O O O O O O O O O O O Al Al Al O Ta O O O O Ta Ta Ta O Al O O O Ta O O O O O Ta O Al Al O", "tags": "000010011100010000011100110110011101101110000110110000111001101111001000221212122212212122222111211121122122221122122121122111222221111112111111111111111111111111111111111111111111", "positions_angstrom": [[8.664, 9.329, 6.06], [10.185, 8.838, 5.999], [7.684, 6.596, 5.913], [7.259, 2.282, 8.339], [7.956, 8.143, 11.491], [2.057, 10.131, 5.981], [5.978, 1.662, 7.545], [2.854, 5.263, 11.578], [4.091, 7.515, 11.989], [2.744, 2.372, 8.934], [9.453, 3.037, 5.066], [3.985, 9.291, 7.456], [4.941, 5.082, 6.086], [1.848, 9.645, 10.469], [10.035, 4.465, 7.315], [1.264, 8.725, 8.045], [8.048, 9.364, 7.58], [1.68, 3.224, 8.112], [7.469, 8.053, 8.38], [1.442, 0.317, 12.97], [3.239, 7.628, 9.259], [0.81, 10.116, 11.632], [6.226, 5.941, 5.57], [8.746, 0.332, 5.45], [5.207, 4.397, 9.071], [4.347, 5.892, 11.709], [8.416, 2.32, 7.224], [8.826, 1.416, 10.781], [4.096, 3.212, 9.251], [5.539, 1.998, 6.0], [4.389, 0.881, 5.729], [0.758, 6.183, 12.841], [0.778, 7.322, 10.333], [7.822, 1.295, 9.499], [3.386, 0.126, 6.771], [1.876, 2.197, 10.323], [0.653, 4.673, 9.83], [2.026, 5.938, 5.934], [8.143, 9.415, 12.45], [5.19, 8.72, 11.649], [6.689, 3.693, 8.955], [6.88, 1.986, 5.077], [7.811, 8.13, 5.312], [4.512, 8.522, 8.758], [0.859, 4.606, 8.229], [9.69, 2.746, 10.492], [0.68, 3.275, 10.708], [1.22, 8.806, 6.423], [1.748, 4.932, 12.716], [5.131, 5.425, 10.344], [9.922, 4.499, 5.686], [8.8, 5.603, 5.291], [1.813, 5.718, 7.535], [5.887, 7.891, 8.239], [0.144, 7.256, 11.835], [0.912, 3.638, 12.258], [5.461, 9.622, 15.059], [4.932, 5.23, 7.69], [3.539, 5.602, 5.468], [4.926, 9.296, 10.136], [7.914, 1.543, 12.076], [0.9, 5.006, 5.17], [6.441, 7.658, 11.724], [1.777, 8.306, 9.51], [8.046, 8.293, 9.861], [9.059, 7.004, 11.819], [4.967, 3.49, 5.776], [1.839, 7.519, 5.681], [0.431, 8.733, 12.499], [8.409, 1.913, 5.653], [7.998, 6.759, 7.528], [3.024, 1.074, 8.014], [6.18, 5.218, 23.408], [7.291, 3.469, 23.117], [4.732, 0.052, 20.707], [10.013, 10.466, 22.92], [1.232, 8.814, 17.593], [7.622, 1.72, 24.931], [10.08, 6.448, 16.429], [4.813, 1.716, 24.883], [10.012, 3.462, 22.916], [3.515, 10.466, 24.506], [1.439, 7.95, 15.038], [2.043, 10.465, 23.114], [7.293, 10.471, 23.118], [1.97, 8.699, 19.61], [0.928, 1.716, 23.397], [5.869, 5.16, 21.064], [0.93, 8.716, 23.399], [2.371, 8.717, 24.929], [2.37, 1.718, 24.923], [8.767, 3.466, 24.504], [0.93, 5.215, 23.398], [9.71, 3.343, 20.813], [4.227, 2.233, 14.072], [9.238, 9.319, 18.975], [6.18, 8.72, 23.406], [3.2, 6.973, 19.337], [9.808, 7.112, 20.862], [5.785, 7.008, 19.155], [4.764, 10.469, 22.924], [4.588, 6.987, 20.839], [1.805, 5.21, 19.56], [8.767, 10.468, 24.506], [7.624, 5.217, 24.934], [1.877, 1.85, 19.486], [10.065, 1.717, 24.876], [4.814, 5.217, 24.882], [2.042, 6.966, 23.116], [6.177, 1.719, 23.407], [5.935, 3.696, 15.487], [4.623, 1.196, 16.648], [3.516, 6.965, 24.508], [3.513, 3.466, 24.507], [9.755, 10.331, 20.854], [10.01, 6.965, 22.916], [4.814, 8.716, 24.879], [3.465, 8.857, 20.972], [2.37, 5.216, 24.928], [7.933, 3.771, 19.783], [5.927, 1.771, 21.324], [8.77, 6.966, 24.507], [7.624, 8.722, 24.933], [0.639, 1.816, 21.246], [4.502, 3.419, 20.757], [3.225, 5.144, 21.026], [4.762, 6.966, 22.923], [10.065, 5.214, 24.873], [4.762, 3.466, 22.924], [2.042, 3.468, 23.111], [10.066, 8.711, 24.875], [0.544, 3.517, 19.325], [0.697, 8.708, 21.289], [5.93, 8.634, 21.216], [3.37, 1.654, 20.917], [4.158, 6.317, 17.555], [0.292, 5.203, 21.215], [7.292, 6.97, 23.123], [7.33, 1.791, 19.212], [7.29, 8.53, 19.494], [8.661, 1.514, 20.758], [8.558, 8.768, 21.247], [5.35, 4.748, 18.35], [0.698, 6.975, 19.428], [2.791, 10.32, 15.552], [0.825, 10.485, 19.55], [4.322, 8.46, 17.172], [3.069, 3.51, 19.076], [2.471, 4.624, 14.118], [3.728, 4.093, 16.383], [6.832, 1.254, 14.504], [3.352, 10.43, 18.894], [7.404, 2.686, 15.462], [3.69, 10.162, 17.152], [5.07, 0.852, 14.888], [10.369, 10.288, 15.68], [5.09, 3.088, 17.315], [6.986, 2.458, 17.219], [2.173, 6.01, 17.365], [7.657, 5.495, 17.609], [7.068, 8.588, 17.407], [8.457, 5.706, 16.018], [1.318, 9.74, 14.62], [10.398, 0.019, 17.652], [6.42, 10.427, 19.44], [1.112, 7.251, 16.663], [5.491, 10.056, 12.531], [5.02, 6.48, 15.788], [8.59, 3.957, 15.276], [4.258, 4.036, 14.469], [5.327, 2.364, 19.094], [7.489, 7.078, 15.119], [1.255, 1.305, 17.583], [9.002, 1.182, 18.059], [4.962, 5.092, 13.02], [6.041, 8.123, 15.96], [8.166, 6.565, 19.946], [7.114, 0.265, 12.912], [6.935, 5.357, 19.349], [10.018, 0.274, 10.93]]}, "structure_after_r2SCAN": {"cell_angstrom": [10.5, 10.5, 30.0], "elements": "Si O Si Si Si O O O O Si O O Si O O O O O Si O O Si O O Si Si O Si O Si O O O O Si O O Si O Si O O O Si Si O Si Si Si O Si O O O Si O O O O O O O O Si O O O O O Si O O Hf O Hf O O O O O O Hf O O O Hf Hf O Hf O O Hf Hf Hf O O Hf O Hf O O Hf Hf Hf O Hf O O O Hf O O Hf Hf Hf O O O O O O Hf O O Hf O O O O O O O O O O Hf O O Hf Hf O O O O O O O O O O O O Al Al Al O Ta O O O O Ta Ta Ta O Al O O O Ta O O O O O Ta O Al Al O", "tags": "000010011100010000011100110110011101101110000110110000111001101111001000221212122212212122222111211121122122221122122121122111222221111112111111111111111111111111111111111111111111", "positions_angstrom": [[8.664, 9.329, 6.06], [10.185, 8.838, 5.999], [7.684, 6.596, 5.913], [7.259, 2.282, 8.339], [7.932, 8.037, 11.463], [2.057, 10.131, 5.981], [5.978, 1.662, 7.545], [2.84, 5.185, 11.514], [4.055, 7.43, 11.997], [2.757, 2.372, 8.92], [9.453, 3.037, 5.066], [3.985, 9.291, 7.456], [4.941, 5.082, 6.086], [1.866, 9.549, 10.445], [10.035, 4.465, 7.315], [1.264, 8.725, 8.045], [8.048, 9.364, 7.58], [1.68, 3.224, 8.112], [7.469, 8.053, 8.38], [1.429, 0.155, 12.899], [3.256, 7.585, 9.226], [0.792, 10.011, 11.566], [6.226, 5.941, 5.57], [8.746, 0.332, 5.45], [5.215, 4.389, 9.052], [4.334, 5.801, 11.667], [8.416, 2.32, 7.224], [8.833, 1.323, 10.718], [4.109, 3.205, 9.234], [5.539, 1.998, 6.0], [4.389, 0.881, 5.729], [0.708, 6.005, 12.722], [0.758, 7.233, 10.243], [7.798, 1.244, 9.463], [3.386, 0.126, 6.771], [1.894, 2.147, 10.293], [0.622, 4.622, 9.83], [2.026, 5.938, 5.934], [8.147, 9.292, 12.426], [5.13, 8.643, 11.657], [6.702, 3.691, 8.957], [6.88, 1.986, 5.077], [7.811, 8.13, 5.312], [4.512, 8.522, 8.758], [0.859, 4.606, 8.229], [9.709, 2.637, 10.432], [0.681, 3.199, 10.672], [1.22, 8.806, 6.423], [1.767, 4.799, 12.673], [5.13, 5.442, 10.289], [9.922, 4.499, 5.686], [8.8, 5.603, 5.291], [1.813, 5.718, 7.535], [5.887, 7.891, 8.239], [0.115, 7.09, 11.732], [0.918, 3.506, 12.229], [5.504, 9.189, 14.904], [4.932, 5.23, 7.69], [3.539, 5.602, 5.468], [4.899, 9.27, 10.164], [7.929, 1.434, 12.02], [0.9, 5.006, 5.17], [6.402, 7.614, 11.717], [1.784, 8.234, 9.474], [8.034, 8.271, 9.858], [9.024, 6.878, 11.737], [4.967, 3.49, 5.776], [1.839, 7.519, 5.681], [0.428, 8.573, 12.413], [8.409, 1.913, 5.653], [7.998, 6.759, 7.528], [3.024, 1.074, 8.014], [6.121, 4.667, 23.096], [7.233, 2.917, 22.805], [4.678, -0.464, 20.372], [9.954, 9.915, 22.608], [1.207, 8.289, 17.291], [7.563, 1.168, 24.619], [10.044, 6.021, 16.101], [4.754, 1.165, 24.571], [9.953, 2.91, 22.604], [3.457, 9.914, 24.194], [1.506, 7.508, 14.756], [1.984, 9.914, 22.802], [7.234, 9.919, 22.806], [1.94, 8.148, 19.291], [0.869, 1.164, 23.085], [5.842, 4.634, 20.812], [0.871, 8.164, 23.087], [2.312, 8.165, 24.617], [2.312, 1.167, 24.611], [8.709, 2.914, 24.192], [0.871, 4.663, 23.086], [9.673, 2.789, 20.509], [4.274, 2.023, 13.869], [9.232, 8.731, 18.7], [6.122, 8.169, 23.094], [3.171, 6.415, 19.042], [9.776, 6.572, 20.554], [5.753, 6.45, 18.855], [4.705, 9.917, 22.612], [4.559, 6.451, 20.535], [1.749, 4.664, 19.25], [8.708, 9.917, 24.194], [7.565, 4.666, 24.622], [1.836, 1.317, 19.174], [10.006, 1.165, 24.564], [4.755, 4.666, 24.57], [1.983, 6.414, 22.804], [6.118, 1.168, 23.095], [5.961, 3.36, 15.361], [4.579, 0.739, 16.329], [3.457, 6.414, 24.196], [3.455, 2.914, 24.195], [9.724, 9.78, 20.55], [9.952, 6.413, 22.604], [4.755, 8.164, 24.567], [3.436, 8.332, 20.638], [2.312, 4.664, 24.616], [7.878, 3.224, 19.524], [5.905, 1.231, 21.007], [8.711, 6.415, 24.195], [7.565, 8.171, 24.621], [0.596, 1.267, 20.929], [4.474, 2.904, 20.424], [3.177, 4.584, 20.708], [4.704, 6.415, 22.611], [10.007, 4.663, 24.561], [4.704, 2.915, 22.612], [1.984, 2.916, 22.799], [10.007, 8.16, 24.563], [0.494, 2.971, 19.011], [0.667, 8.162, 20.977], [5.895, 8.066, 20.915], [3.33, 1.125, 20.604], [4.122, 5.701, 17.286], [0.252, 4.653, 20.903], [7.233, 6.418, 22.811], [7.274, 1.231, 18.976], [7.256, 7.969, 19.217], [8.626, 0.96, 20.481], [8.521, 8.223, 20.956], [5.307, 4.147, 18.234], [0.67, 6.432, 19.126], [2.864, 9.841, 15.22], [0.806, 9.938, 19.247], [4.299, 7.897, 16.867], [3.023, 2.964, 18.751], [2.532, 4.488, 14.042], [3.734, 3.684, 16.226], [6.78, 0.923, 14.381], [3.342, 9.893, 18.548], [7.388, 2.305, 15.315], [3.742, 9.634, 16.816], [4.982, 0.405, 14.495], [10.326, 9.752, 15.419], [5.049, 2.532, 17.075], [6.958, 1.968, 17.021], [2.122, 5.504, 17.072], [7.615, 4.983, 17.347], [7.066, 8.009, 17.125], [8.424, 5.233, 15.761], [1.302, 9.301, 14.373], [10.355, -0.527, 17.382], [6.388, 9.854, 19.148], [1.108, 6.753, 16.333], [5.399, 10.009, 12.57], [4.954, 5.912, 15.496], [8.622, 3.494, 15.036], [4.332, 3.825, 14.324], [5.234, 1.71, 18.809], [7.41, 6.54, 14.825], [1.19, 0.779, 17.284], [8.948, 0.609, 17.823], [5.002, 4.927, 12.878], [5.991, 7.608, 15.704], [8.121, 6.01, 19.684], [7.139, 0.142, 12.823], [6.904, 4.804, 19.083], [9.992, 0.143, 10.857]]}, "run_times": ["melt and quench of 2 cells with the learned potential PET-MAD, 64 runs (180 atoms): 3,320 to 6,117 s each on 4 vCPUs (AMD EPYC, Intel Xeon).", "r²SCAN relaxation, 128 runs (180 atoms): 128 to 906 s each on 16 vCPUs (AMD EPYC, Intel Xeon).", "HSE06 single point, 4 runs (180 atoms): 454 to 671 s each on 16 vCPUs (AMD EPYC)."]}